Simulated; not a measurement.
{"series": "on α-cristobalite SiO₂(101) with 4.9 single silanols per nm²: first AlL₃ binds at O–H and loses L as HL; and in this step H₂O replaces the grafted group's L with OH, releasing HL", "what_changes": "the ligand L", "about": "These values are gathered from the members' own records, and the series may have further members that aren't given here. A pair of members is compared in the methods that have both. The methods disagree on it if two put it in opposite orders, each by more than any stated margin, and it's otherwise too close to tell if one is within that margin. Signs are counted likewise. A percentage is null where the mean size is within the margin. Agreement between methods doesn't show that they're right.", "quantities": [{"quantity": "the barrier from the lowest earlier minimum on the surface to the saddle, in eV", "methods_and_checks": [{"for": ["Br", "NMe₂", "OMe", "OiPr", "iBu"], "about": "Plane-wave PAW DFT on slabs in VASP 6.6.1, with no zero-point terms. A learned potential proposed the structures, r²SCAN+rVV10 converged them, and any other method is a single point on those. This sort of step missed our check against measurements. Against 4 measured apparent activation energies, of silanes with silica's OH and of water with Al–CH₃, with zero-point terms added, r²SCAN+rVV10 was off by 0.27 eV on average (31% of their mean size), and too low in 2. On the same structures the error was 0.26 eV (30%) in HSE06-D3(BJ), 0.28 eV (33%) in rev-vdW-DF2, 0.48 eV (56%) in RPBE. Of 5 differences over 0.3 eV between those cases, r²SCAN+rVV10 had the right sign in 3, and was off by 0.45 eV (55%) on average. One reference was measured in supercritical CO₂, and one is our slope through two measured rates. No barrier of a metal precursor, or on a nitride, was checked. As a rough test of energies, one molecule's ligand exchanges in r²SCAN+rVV10 released this share of a whole cycle's measured heat, which includes the film's condensation: 72% for Al₂O₃. These checks, and any counts of repeated searches, are from calculations in our DFT code, another code. On our DFT code's structures for 81 cases, VASP's barriers and energies differed from that code's by a mean 0.016 eV in r²SCAN+rVV10 (1.4% of their mean size), by 0.009 eV or less in HSE06-D3(BJ) and RPBE (under 1%), and by 0.031 eV in rev-vdW-DF2 (3%). In the 38 quickest of 64 cases that were repeated whole, r²SCAN+rVV10's values differed by a median 0.013 eV (1%). But three of those searches ended with another path or site, and had values up to fourfold, or 1.5 eV, apart. RPBE has no dispersion term, so can put a state that dispersion binds, as it does a large adsorbed molecule, far too high. The methods' agreement is therefore also counted without it. A value “on a cluster” is a hybrid's on the slab, corrected to the named method on a cluster that is cut from it, and so isn't independent of that hybrid's."}, {"for": ["acac"], "about": "Plane-wave PAW DFT on slabs in VASP 6.6.1, with no zero-point terms. A learned potential proposed the structures, r²SCAN+rVV10 converged them, and any other method is a single point on those. This sort of step missed our check against measurements. Against 4 measured apparent activation energies, of silanes with silica's OH and of water with Al–CH₃, with zero-point terms added, r²SCAN+rVV10 was off by 0.27 eV on average (31% of their mean size), and too low in 2. On the same structures the error was 0.26 eV (30%) in HSE06-D3(BJ), 0.28 eV (33%) in rev-vdW-DF2, 0.48 eV (56%) in RPBE. Of 5 differences over 0.3 eV between those cases, r²SCAN+rVV10 had the right sign in 3, and was off by 0.45 eV (55%) on average. One reference was measured in supercritical CO₂, and one is our slope through two measured rates. No barrier of a metal precursor, or on a nitride, was checked. As a rough test of energies, one molecule's ligand exchanges in r²SCAN+rVV10 released this share of a whole cycle's measured heat, which includes the film's condensation: 72% for Al₂O₃. These checks, and any counts of repeated searches, are from calculations in our DFT code, another code. On our DFT code's structures for 81 cases, VASP's barriers and energies differed from that code's by a mean 0.016 eV in r²SCAN+rVV10 (1.4% of their mean size), by 0.009 eV or less in HSE06-D3(BJ) and RPBE (under 1%), and by 0.031 eV in rev-vdW-DF2 (3%). In the 38 quickest of 64 cases that were repeated whole, r²SCAN+rVV10's values differed by a median 0.013 eV (1%). But three of those searches ended with another path or site, and had values up to fourfold, or 1.5 eV, apart. RPBE has no dispersion term, so can put a state that dispersion binds, as it does a large adsorbed molecule, far too high. The methods' agreement is therefore also counted without it."}], "members": [{"member": "Br", "note": "Only a part of the step has a saddle."}, {"member": "NMe₂", "note": "Its own record lists a doubt.", "r²SCAN+rVV10": 0.01, "HSE06-D3(BJ)": 0.02, "rev-vdW-DF2": 0.01, "RPBE": 0.03, "ωB97M-V on a cluster": 0.05}, {"member": "OMe", "note": "Its own record lists a doubt. Its largest rise ends at a product far above its lowest.", "r²SCAN+rVV10": 0.36, "CCSD(T) on a cluster": 0.44, "HSE06-D3(BJ)": 0.36, "rev-vdW-DF2": 0.36, "RPBE": 0.24, "ωB97M-V on a cluster": 0.44}, {"member": "OiPr", "note": "Its own record lists a doubt. Its largest rise ends at a product far above its lowest.", "r²SCAN+rVV10": 0.31, "HSE06-D3(BJ)": 0.31, "rev-vdW-DF2": 0.3, "RPBE": 0.23, "ωB97M-V on a cluster": 0.4}, {"member": "acac", "note": "Its own record lists a doubt.", "r²SCAN+rVV10": 0.78, "HSE06-D3(BJ)": 0.83, "rev-vdW-DF2": 0.79, "RPBE": 0.65}, {"member": "iBu", "r²SCAN+rVV10": 0.6, "CCSD(T) on a cluster": 0.88, "HSE06-D3(BJ)": 0.73, "rev-vdW-DF2": 0.56, "RPBE": 0.72, "ωB97M-V on a cluster": 0.85}], "agreement": {"margin": 0.03, "all methods but RPBE and ωB97M-V on a cluster and CCSD(T) on a cluster": {"on_each_member's_sign": {"agree": 4, "disagree": 0, "too_close_to_tell": 1}, "on_each_pair's_order": {"agree": 10, "disagree": 0}}, "all methods": {"on_each_member's_sign": {"agree": 4, "disagree": 0, "too_close_to_tell": 1}, "on_each_pair's_order": {"agree": 8, "disagree": 1, "too_close_to_tell": 1}}, "HSE06-D3(BJ) against r²SCAN+rVV10": {"on_each_member's_sign": {"agree": 4, "disagree": 0, "too_close_to_tell": 1}, "on_each_pair's_order": {"agree": 10, "disagree": 0}, "mean_difference": 0.038, "mean_absolute_difference_as_percent_of_the_mean_size": 9.2, "mean_absolute_difference_in_changes_between_members_as_percent_of_their_mean_size": 16.9}, "rev-vdW-DF2 against r²SCAN+rVV10": {"on_each_member's_sign": {"agree": 4, "disagree": 0, "too_close_to_tell": 1}, "on_each_pair's_order": {"agree": 10, "disagree": 0}, "mean_difference": -0.008, "mean_absolute_difference_as_percent_of_the_mean_size": 2.9, "mean_absolute_difference_in_changes_between_members_as_percent_of_their_mean_size": 6.0}, "RPBE against r²SCAN+rVV10": {"on_each_member's_sign": {"agree": 4, "disagree": 0, "too_close_to_tell": 1}, "on_each_pair's_order": {"agree": 8, "disagree": 1, "too_close_to_tell": 1}, "mean_difference": -0.038, "mean_absolute_difference_as_percent_of_the_mean_size": 22.8, "mean_absolute_difference_in_changes_between_members_as_percent_of_their_mean_size": 35.0}, "ωB97M-V on a cluster against r²SCAN+rVV10": {"on_each_member's_sign": {"agree": 3, "disagree": 0, "too_close_to_tell": 1}, "on_each_pair's_order": {"agree": 6, "disagree": 0}, "mean_difference": 0.115, "mean_absolute_difference_as_percent_of_the_mean_size": 35.9, "mean_absolute_difference_in_changes_between_members_as_percent_of_their_mean_size": 35.2}, "CCSD(T) on a cluster against r²SCAN+rVV10": {"on_each_member's_sign": {"agree": 2, "disagree": 0}, "on_each_pair's_order": {"agree": 1, "disagree": 0}, "mean_difference": 0.18, "mean_absolute_difference_as_percent_of_the_mean_size": 37.5, "mean_absolute_difference_in_changes_between_members_as_percent_of_their_mean_size": 83.3}}}, {"quantity": "the largest rise on the whole way from the reactants to the products, any desorption included, in eV", "methods_and_checks": [{"for": ["Br", "NMe₂", "OMe", "OiPr", "iBu"], "about": "Plane-wave PAW DFT on slabs in VASP 6.6.1, with no zero-point terms. A learned potential proposed the structures, r²SCAN+rVV10 converged them, and any other method is a single point on those. This sort of step missed our check against measurements. Against 4 measured apparent activation energies, of silanes with silica's OH and of water with Al–CH₃, with zero-point terms added, r²SCAN+rVV10 was off by 0.27 eV on average (31% of their mean size), and too low in 2. On the same structures the error was 0.26 eV (30%) in HSE06-D3(BJ), 0.28 eV (33%) in rev-vdW-DF2, 0.48 eV (56%) in RPBE. Of 5 differences over 0.3 eV between those cases, r²SCAN+rVV10 had the right sign in 3, and was off by 0.45 eV (55%) on average. One reference was measured in supercritical CO₂, and one is our slope through two measured rates. No barrier of a metal precursor, or on a nitride, was checked. As a rough test of energies, one molecule's ligand exchanges in r²SCAN+rVV10 released this share of a whole cycle's measured heat, which includes the film's condensation: 72% for Al₂O₃. These checks, and any counts of repeated searches, are from calculations in our DFT code, another code. On our DFT code's structures for 81 cases, VASP's barriers and energies differed from that code's by a mean 0.016 eV in r²SCAN+rVV10 (1.4% of their mean size), by 0.009 eV or less in HSE06-D3(BJ) and RPBE (under 1%), and by 0.031 eV in rev-vdW-DF2 (3%). In the 38 quickest of 64 cases that were repeated whole, r²SCAN+rVV10's values differed by a median 0.013 eV (1%). But three of those searches ended with another path or site, and had values up to fourfold, or 1.5 eV, apart. RPBE has no dispersion term, so can put a state that dispersion binds, as it does a large adsorbed molecule, far too high. The methods' agreement is therefore also counted without it. A value “on a cluster” is a hybrid's on the slab, corrected to the named method on a cluster that is cut from it, and so isn't independent of that hybrid's."}, {"for": ["acac"], "about": "Plane-wave PAW DFT on slabs in VASP 6.6.1, with no zero-point terms. A learned potential proposed the structures, r²SCAN+rVV10 converged them, and any other method is a single point on those. This sort of step missed our check against measurements. Against 4 measured apparent activation energies, of silanes with silica's OH and of water with Al–CH₃, with zero-point terms added, r²SCAN+rVV10 was off by 0.27 eV on average (31% of their mean size), and too low in 2. On the same structures the error was 0.26 eV (30%) in HSE06-D3(BJ), 0.28 eV (33%) in rev-vdW-DF2, 0.48 eV (56%) in RPBE. Of 5 differences over 0.3 eV between those cases, r²SCAN+rVV10 had the right sign in 3, and was off by 0.45 eV (55%) on average. One reference was measured in supercritical CO₂, and one is our slope through two measured rates. No barrier of a metal precursor, or on a nitride, was checked. As a rough test of energies, one molecule's ligand exchanges in r²SCAN+rVV10 released this share of a whole cycle's measured heat, which includes the film's condensation: 72% for Al₂O₃. These checks, and any counts of repeated searches, are from calculations in our DFT code, another code. On our DFT code's structures for 81 cases, VASP's barriers and energies differed from that code's by a mean 0.016 eV in r²SCAN+rVV10 (1.4% of their mean size), by 0.009 eV or less in HSE06-D3(BJ) and RPBE (under 1%), and by 0.031 eV in rev-vdW-DF2 (3%). In the 38 quickest of 64 cases that were repeated whole, r²SCAN+rVV10's values differed by a median 0.013 eV (1%). But three of those searches ended with another path or site, and had values up to fourfold, or 1.5 eV, apart. RPBE has no dispersion term, so can put a state that dispersion binds, as it does a large adsorbed molecule, far too high. The methods' agreement is therefore also counted without it."}], "members": [{"member": "Br", "note": "Its own record lists a doubt.", "r²SCAN+rVV10": 1.65, "CCSD(T) on a cluster": 1.58, "HSE06-D3(BJ)": 1.71, "rev-vdW-DF2": 1.55, "RPBE": 1.36, "ωB97M-V on a cluster": 1.61}, {"member": "NMe₂", "note": "Its own record lists a doubt.", "r²SCAN+rVV10": 0.01, "HSE06-D3(BJ)": 0.02, "rev-vdW-DF2": 0.01, "RPBE": 0.03, "ωB97M-V on a cluster": 0.05}, {"member": "OMe", "note": "Its own record lists a doubt. Its largest rise ends at a product far above its lowest.", "r²SCAN+rVV10": 2.2, "CCSD(T) on a cluster": 2.03, "HSE06-D3(BJ)": 2.03, "rev-vdW-DF2": 2.04, "RPBE": 1.28, "ωB97M-V on a cluster": 2.03}, {"member": "OiPr", "note": "Its own record lists a doubt. Its largest rise ends at a product far above its lowest.", "r²SCAN+rVV10": 2.27, "HSE06-D3(BJ)": 2.1, "rev-vdW-DF2": 2.11, "RPBE": 1.26, "ωB97M-V on a cluster": 2.13}, {"member": "acac", "note": "Its own record lists a doubt.", "r²SCAN+rVV10": 1.7, "HSE06-D3(BJ)": 1.63, "rev-vdW-DF2": 1.55, "RPBE": 0.65}, {"member": "iBu", "r²SCAN+rVV10": 0.6, "CCSD(T) on a cluster": 0.88, "HSE06-D3(BJ)": 0.73, "rev-vdW-DF2": 0.56, "RPBE": 0.72, "ωB97M-V on a cluster": 0.85}], "agreement": {"margin": 0.03, "all methods but CCSD(T) on a cluster and RPBE and ωB97M-V on a cluster": {"on_each_member's_sign": {"agree": 5, "disagree": 0, "too_close_to_tell": 1}, "on_each_pair's_order": {"agree": 14, "disagree": 1}}, "all methods": {"on_each_member's_sign": {"agree": 5, "disagree": 0, "too_close_to_tell": 1}, "on_each_pair's_order": {"agree": 10, "disagree": 4, "too_close_to_tell": 1}}, "HSE06-D3(BJ) against r²SCAN+rVV10": {"on_each_member's_sign": {"agree": 5, "disagree": 0, "too_close_to_tell": 1}, "on_each_pair's_order": {"agree": 14, "disagree": 1}, "mean_difference": -0.035, "mean_absolute_difference_as_percent_of_the_mean_size": 7.2, "mean_absolute_difference_in_changes_between_members_as_percent_of_their_mean_size": 14.1}, "rev-vdW-DF2 against r²SCAN+rVV10": {"on_each_member's_sign": {"agree": 5, "disagree": 0, "too_close_to_tell": 1}, "on_each_pair's_order": {"agree": 14, "disagree": 0, "too_close_to_tell": 1}, "mean_difference": -0.102, "mean_absolute_difference_as_percent_of_the_mean_size": 7.2, "mean_absolute_difference_in_changes_between_members_as_percent_of_their_mean_size": 7.5}, "RPBE against r²SCAN+rVV10": {"on_each_member's_sign": {"agree": 5, "disagree": 0, "too_close_to_tell": 1}, "on_each_pair's_order": {"agree": 10, "disagree": 4, "too_close_to_tell": 1}, "mean_difference": -0.522, "mean_absolute_difference_as_percent_of_the_mean_size": 40.5, "mean_absolute_difference_in_changes_between_members_as_percent_of_their_mean_size": 59.3}, "ωB97M-V on a cluster against r²SCAN+rVV10": {"on_each_member's_sign": {"agree": 4, "disagree": 0, "too_close_to_tell": 1}, "on_each_pair's_order": {"agree": 10, "disagree": 0}, "mean_difference": -0.012, "mean_absolute_difference_as_percent_of_the_mean_size": 9.5, "mean_absolute_difference_in_changes_between_members_as_percent_of_their_mean_size": 16.7}, "CCSD(T) on a cluster against r²SCAN+rVV10": {"on_each_member's_sign": {"agree": 3, "disagree": 0}, "on_each_pair's_order": {"agree": 3, "disagree": 0}, "mean_difference": 0.0133, "mean_absolute_difference_as_percent_of_the_mean_size": 11.7, "mean_absolute_difference_in_changes_between_members_as_percent_of_their_mean_size": 28.1}}}, {"quantity": "the saddle's energy from the gas, in eV", "methods_and_checks": [{"for": ["Br", "NMe₂", "OMe", "OiPr", "iBu"], "about": "Plane-wave PAW DFT on slabs in VASP 6.6.1, with no zero-point terms. A learned potential proposed the structures, r²SCAN+rVV10 converged them, and any other method is a single point on those. This sort of step missed our check against measurements. Against 4 measured apparent activation energies, of silanes with silica's OH and of water with Al–CH₃, with zero-point terms added, r²SCAN+rVV10 was off by 0.27 eV on average (31% of their mean size), and too low in 2. On the same structures the error was 0.26 eV (30%) in HSE06-D3(BJ), 0.28 eV (33%) in rev-vdW-DF2, 0.48 eV (56%) in RPBE. Of 5 differences over 0.3 eV between those cases, r²SCAN+rVV10 had the right sign in 3, and was off by 0.45 eV (55%) on average. One reference was measured in supercritical CO₂, and one is our slope through two measured rates. No barrier of a metal precursor, or on a nitride, was checked. As a rough test of energies, one molecule's ligand exchanges in r²SCAN+rVV10 released this share of a whole cycle's measured heat, which includes the film's condensation: 72% for Al₂O₃. These checks, and any counts of repeated searches, are from calculations in our DFT code, another code. On our DFT code's structures for 81 cases, VASP's barriers and energies differed from that code's by a mean 0.016 eV in r²SCAN+rVV10 (1.4% of their mean size), by 0.009 eV or less in HSE06-D3(BJ) and RPBE (under 1%), and by 0.031 eV in rev-vdW-DF2 (3%). In the 38 quickest of 64 cases that were repeated whole, r²SCAN+rVV10's values differed by a median 0.013 eV (1%). But three of those searches ended with another path or site, and had values up to fourfold, or 1.5 eV, apart. RPBE has no dispersion term, so can put a state that dispersion binds, as it does a large adsorbed molecule, far too high. The methods' agreement is therefore also counted without it. A value “on a cluster” is a hybrid's on the slab, corrected to the named method on a cluster that is cut from it, and so isn't independent of that hybrid's."}, {"for": ["acac"], "about": "Plane-wave PAW DFT on slabs in VASP 6.6.1, with no zero-point terms. A learned potential proposed the structures, r²SCAN+rVV10 converged them, and any other method is a single point on those. This sort of step missed our check against measurements. Against 4 measured apparent activation energies, of silanes with silica's OH and of water with Al–CH₃, with zero-point terms added, r²SCAN+rVV10 was off by 0.27 eV on average (31% of their mean size), and too low in 2. On the same structures the error was 0.26 eV (30%) in HSE06-D3(BJ), 0.28 eV (33%) in rev-vdW-DF2, 0.48 eV (56%) in RPBE. Of 5 differences over 0.3 eV between those cases, r²SCAN+rVV10 had the right sign in 3, and was off by 0.45 eV (55%) on average. One reference was measured in supercritical CO₂, and one is our slope through two measured rates. No barrier of a metal precursor, or on a nitride, was checked. As a rough test of energies, one molecule's ligand exchanges in r²SCAN+rVV10 released this share of a whole cycle's measured heat, which includes the film's condensation: 72% for Al₂O₃. These checks, and any counts of repeated searches, are from calculations in our DFT code, another code. On our DFT code's structures for 81 cases, VASP's barriers and energies differed from that code's by a mean 0.016 eV in r²SCAN+rVV10 (1.4% of their mean size), by 0.009 eV or less in HSE06-D3(BJ) and RPBE (under 1%), and by 0.031 eV in rev-vdW-DF2 (3%). In the 38 quickest of 64 cases that were repeated whole, r²SCAN+rVV10's values differed by a median 0.013 eV (1%). But three of those searches ended with another path or site, and had values up to fourfold, or 1.5 eV, apart. RPBE has no dispersion term, so can put a state that dispersion binds, as it does a large adsorbed molecule, far too high. The methods' agreement is therefore also counted without it."}], "members": [{"member": "Br", "note": "Only a part of the step has a saddle."}, {"member": "NMe₂", "note": "Its own record lists a doubt.", "r²SCAN+rVV10": -0.85, "HSE06-D3(BJ)": -0.78, "rev-vdW-DF2": -0.75, "RPBE": -0.39, "ωB97M-V on a cluster": -0.68}, {"member": "OMe", "note": "Its own record lists a doubt. Its largest rise ends at a product far above its lowest.", "r²SCAN+rVV10": -0.72, "CCSD(T) on a cluster": -0.46, "HSE06-D3(BJ)": -0.62, "rev-vdW-DF2": -0.64, "RPBE": -0.34, "ωB97M-V on a cluster": -0.48}, {"member": "OiPr", "note": "Its own record lists a doubt. Its largest rise ends at a product far above its lowest.", "r²SCAN+rVV10": -0.78, "HSE06-D3(BJ)": -0.69, "rev-vdW-DF2": -0.74, "RPBE": -0.37, "ωB97M-V on a cluster": -0.55}, {"member": "acac", "note": "Its own record lists a doubt.", "r²SCAN+rVV10": -0.06, "HSE06-D3(BJ)": 0.02, "rev-vdW-DF2": 0.01, "RPBE": 0.3}, {"member": "iBu", "r²SCAN+rVV10": -0.37, "CCSD(T) on a cluster": 0.0, "HSE06-D3(BJ)": -0.2, "rev-vdW-DF2": -0.28, "RPBE": 0.17, "ωB97M-V on a cluster": -0.04}], "agreement": {"margin": 0.03, "all methods but RPBE and ωB97M-V on a cluster and CCSD(T) on a cluster": {"on_each_member's_sign": {"agree": 4, "disagree": 0, "too_close_to_tell": 1}, "on_each_pair's_order": {"agree": 9, "disagree": 0, "too_close_to_tell": 1}}, "all methods": {"on_each_member's_sign": {"agree": 3, "disagree": 2}, "on_each_pair's_order": {"agree": 8, "disagree": 0, "too_close_to_tell": 2}}, "HSE06-D3(BJ) against r²SCAN+rVV10": {"on_each_member's_sign": {"agree": 4, "disagree": 0, "too_close_to_tell": 1}, "on_each_pair's_order": {"agree": 10, "disagree": 0}, "mean_difference": 0.102, "mean_absolute_difference_as_percent_of_the_mean_size": 18.3, "mean_absolute_difference_in_changes_between_members_as_percent_of_their_mean_size": 11.1}, "rev-vdW-DF2 against r²SCAN+rVV10": {"on_each_member's_sign": {"agree": 4, "disagree": 0, "too_close_to_tell": 1}, "on_each_pair's_order": {"agree": 9, "disagree": 0, "too_close_to_tell": 1}, "mean_difference": 0.076, "mean_absolute_difference_as_percent_of_the_mean_size": 13.7, "mean_absolute_difference_in_changes_between_members_as_percent_of_their_mean_size": 7.0}, "RPBE against r²SCAN+rVV10": {"on_each_member's_sign": {"agree": 3, "disagree": 2}, "on_each_pair's_order": {"agree": 8, "disagree": 0, "too_close_to_tell": 2}, "mean_difference": 0.43, "mean_absolute_difference_as_percent_of_the_mean_size": 77.3, "mean_absolute_difference_in_changes_between_members_as_percent_of_their_mean_size": 22.1}, "ωB97M-V on a cluster against r²SCAN+rVV10": {"on_each_member's_sign": {"agree": 4, "disagree": 0}, "on_each_pair's_order": {"agree": 6, "disagree": 0}, "mean_difference": 0.242, "mean_absolute_difference_as_percent_of_the_mean_size": 35.7, "mean_absolute_difference_in_changes_between_members_as_percent_of_their_mean_size": 32.7}, "CCSD(T) on a cluster against r²SCAN+rVV10": {"on_each_member's_sign": {"agree": 1, "disagree": 0, "too_close_to_tell": 1}, "on_each_pair's_order": {"agree": 1, "disagree": 0}, "mean_difference": 0.315, "mean_absolute_difference_as_percent_of_the_mean_size": 57.8, "mean_absolute_difference_in_changes_between_members_as_percent_of_their_mean_size": 31.4}}}, {"quantity": "the adsorption energy, in eV", "methods_and_checks": [{"for": ["Br", "NMe₂", "OMe", "OiPr", "iBu"], "about": "Plane-wave PAW DFT on slabs in VASP 6.6.1, with no zero-point terms. A learned potential proposed the structures, r²SCAN+rVV10 converged them, and any other method is a single point on those. This sort of step missed our check against measurements. Against 4 measured apparent activation energies, of silanes with silica's OH and of water with Al–CH₃, with zero-point terms added, r²SCAN+rVV10 was off by 0.27 eV on average (31% of their mean size), and too low in 2. On the same structures the error was 0.26 eV (30%) in HSE06-D3(BJ), 0.28 eV (33%) in rev-vdW-DF2, 0.48 eV (56%) in RPBE. Of 5 differences over 0.3 eV between those cases, r²SCAN+rVV10 had the right sign in 3, and was off by 0.45 eV (55%) on average. One reference was measured in supercritical CO₂, and one is our slope through two measured rates. No barrier of a metal precursor, or on a nitride, was checked. As a rough test of energies, one molecule's ligand exchanges in r²SCAN+rVV10 released this share of a whole cycle's measured heat, which includes the film's condensation: 72% for Al₂O₃. These checks, and any counts of repeated searches, are from calculations in our DFT code, another code. On our DFT code's structures for 81 cases, VASP's barriers and energies differed from that code's by a mean 0.016 eV in r²SCAN+rVV10 (1.4% of their mean size), by 0.009 eV or less in HSE06-D3(BJ) and RPBE (under 1%), and by 0.031 eV in rev-vdW-DF2 (3%). In the 38 quickest of 64 cases that were repeated whole, r²SCAN+rVV10's values differed by a median 0.013 eV (1%). But three of those searches ended with another path or site, and had values up to fourfold, or 1.5 eV, apart. RPBE has no dispersion term, so can put a state that dispersion binds, as it does a large adsorbed molecule, far too high. The methods' agreement is therefore also counted without it. A value “on a cluster” is a hybrid's on the slab, corrected to the named method on a cluster that is cut from it, and so isn't independent of that hybrid's."}, {"for": ["acac"], "about": "Plane-wave PAW DFT on slabs in VASP 6.6.1, with no zero-point terms. A learned potential proposed the structures, r²SCAN+rVV10 converged them, and any other method is a single point on those. This sort of step missed our check against measurements. Against 4 measured apparent activation energies, of silanes with silica's OH and of water with Al–CH₃, with zero-point terms added, r²SCAN+rVV10 was off by 0.27 eV on average (31% of their mean size), and too low in 2. On the same structures the error was 0.26 eV (30%) in HSE06-D3(BJ), 0.28 eV (33%) in rev-vdW-DF2, 0.48 eV (56%) in RPBE. Of 5 differences over 0.3 eV between those cases, r²SCAN+rVV10 had the right sign in 3, and was off by 0.45 eV (55%) on average. One reference was measured in supercritical CO₂, and one is our slope through two measured rates. No barrier of a metal precursor, or on a nitride, was checked. As a rough test of energies, one molecule's ligand exchanges in r²SCAN+rVV10 released this share of a whole cycle's measured heat, which includes the film's condensation: 72% for Al₂O₃. These checks, and any counts of repeated searches, are from calculations in our DFT code, another code. On our DFT code's structures for 81 cases, VASP's barriers and energies differed from that code's by a mean 0.016 eV in r²SCAN+rVV10 (1.4% of their mean size), by 0.009 eV or less in HSE06-D3(BJ) and RPBE (under 1%), and by 0.031 eV in rev-vdW-DF2 (3%). In the 38 quickest of 64 cases that were repeated whole, r²SCAN+rVV10's values differed by a median 0.013 eV (1%). But three of those searches ended with another path or site, and had values up to fourfold, or 1.5 eV, apart. RPBE has no dispersion term, so can put a state that dispersion binds, as it does a large adsorbed molecule, far too high. The methods' agreement is therefore also counted without it."}], "members": [{"member": "Br", "note": "Its own record lists a doubt. In its adsorbed state a bond of the surface's own has already changed.", "r²SCAN+rVV10": -1.1, "CCSD(T) on a cluster": -1.02, "HSE06-D3(BJ)": -1.06, "rev-vdW-DF2": -0.99, "RPBE": -0.8, "ωB97M-V on a cluster": -1.05}, {"member": "NMe₂", "note": "Its own record lists a doubt. In its adsorbed state a bond of the surface's own has already changed.", "r²SCAN+rVV10": -0.86, "HSE06-D3(BJ)": -0.8, "rev-vdW-DF2": -0.77, "RPBE": -0.42, "ωB97M-V on a cluster": -0.74}, {"member": "OMe", "note": "Its own record lists a doubt. Its largest rise ends at a product far above its lowest.", "r²SCAN+rVV10": -1.08, "CCSD(T) on a cluster": -0.9, "HSE06-D3(BJ)": -0.98, "rev-vdW-DF2": -1.0, "RPBE": -0.58, "ωB97M-V on a cluster": -0.92}, {"member": "OiPr", "note": "Its own record lists a doubt. Its largest rise ends at a product far above its lowest.", "r²SCAN+rVV10": -1.09, "HSE06-D3(BJ)": -1.0, "rev-vdW-DF2": -1.04, "RPBE": -0.6, "ωB97M-V on a cluster": -0.95}, {"member": "acac", "note": "Its own record lists a doubt.", "r²SCAN+rVV10": -0.84, "HSE06-D3(BJ)": -0.81, "rev-vdW-DF2": -0.78, "RPBE": -0.35}, {"member": "iBu", "note": "In its adsorbed state a bond of the surface's own has already changed.", "r²SCAN+rVV10": -0.97, "CCSD(T) on a cluster": -0.88, "HSE06-D3(BJ)": -0.93, "rev-vdW-DF2": -0.84, "RPBE": -0.55, "ωB97M-V on a cluster": -0.88}], "agreement": {"margin": 0.03, "all methods but CCSD(T) on a cluster and RPBE and ωB97M-V on a cluster": {"on_each_member's_sign": {"agree": 6, "disagree": 0}, "on_each_pair's_order": {"agree": 11, "disagree": 1, "too_close_to_tell": 3}}, "all methods": {"on_each_member's_sign": {"agree": 6, "disagree": 0}, "on_each_pair's_order": {"agree": 10, "disagree": 1, "too_close_to_tell": 4}}, "HSE06-D3(BJ) against r²SCAN+rVV10": {"on_each_member's_sign": {"agree": 6, "disagree": 0}, "on_each_pair's_order": {"agree": 11, "disagree": 0, "too_close_to_tell": 4}, "mean_difference": 0.06, "mean_absolute_difference_as_percent_of_the_mean_size": 6.1, "mean_absolute_difference_in_changes_between_members_as_percent_of_their_mean_size": 24.8}, "rev-vdW-DF2 against r²SCAN+rVV10": {"on_each_member's_sign": {"agree": 6, "disagree": 0}, "on_each_pair's_order": {"agree": 11, "disagree": 0, "too_close_to_tell": 4}, "mean_difference": 0.0867, "mean_absolute_difference_as_percent_of_the_mean_size": 8.8, "mean_absolute_difference_in_changes_between_members_as_percent_of_their_mean_size": 26.7}, "RPBE against r²SCAN+rVV10": {"on_each_member's_sign": {"agree": 6, "disagree": 0}, "on_each_pair's_order": {"agree": 10, "disagree": 0, "too_close_to_tell": 5}, "mean_difference": 0.44, "mean_absolute_difference_as_percent_of_the_mean_size": 44.4, "mean_absolute_difference_in_changes_between_members_as_percent_of_their_mean_size": 60.0}, "ωB97M-V on a cluster against r²SCAN+rVV10": {"on_each_member's_sign": {"agree": 5, "disagree": 0}, "on_each_pair's_order": {"agree": 7, "disagree": 0, "too_close_to_tell": 3}, "mean_difference": 0.112, "mean_absolute_difference_as_percent_of_the_mean_size": 11.0, "mean_absolute_difference_in_changes_between_members_as_percent_of_their_mean_size": 45.0}, "CCSD(T) on a cluster against r²SCAN+rVV10": {"on_each_member's_sign": {"agree": 3, "disagree": 0}, "on_each_pair's_order": {"agree": 1, "disagree": 0, "too_close_to_tell": 2}, "mean_difference": 0.117, "mean_absolute_difference_as_percent_of_the_mean_size": 11.1, "mean_absolute_difference_in_changes_between_members_as_percent_of_their_mean_size": 76.9}}}, {"quantity": "the reaction energy, in eV", "methods_and_checks": [{"for": ["Br", "NMe₂", "OMe", "OiPr", "iBu"], "about": "Plane-wave PAW DFT on slabs in VASP 6.6.1, with no zero-point terms. A learned potential proposed the structures, r²SCAN+rVV10 converged them, and any other method is a single point on those. This sort of step missed our check against measurements. Against 4 measured apparent activation energies, of silanes with silica's OH and of water with Al–CH₃, with zero-point terms added, r²SCAN+rVV10 was off by 0.27 eV on average (31% of their mean size), and too low in 2. On the same structures the error was 0.26 eV (30%) in HSE06-D3(BJ), 0.28 eV (33%) in rev-vdW-DF2, 0.48 eV (56%) in RPBE. Of 5 differences over 0.3 eV between those cases, r²SCAN+rVV10 had the right sign in 3, and was off by 0.45 eV (55%) on average. One reference was measured in supercritical CO₂, and one is our slope through two measured rates. No barrier of a metal precursor, or on a nitride, was checked. As a rough test of energies, one molecule's ligand exchanges in r²SCAN+rVV10 released this share of a whole cycle's measured heat, which includes the film's condensation: 72% for Al₂O₃. These checks, and any counts of repeated searches, are from calculations in our DFT code, another code. On our DFT code's structures for 81 cases, VASP's barriers and energies differed from that code's by a mean 0.016 eV in r²SCAN+rVV10 (1.4% of their mean size), by 0.009 eV or less in HSE06-D3(BJ) and RPBE (under 1%), and by 0.031 eV in rev-vdW-DF2 (3%). In the 38 quickest of 64 cases that were repeated whole, r²SCAN+rVV10's values differed by a median 0.013 eV (1%). But three of those searches ended with another path or site, and had values up to fourfold, or 1.5 eV, apart. RPBE has no dispersion term, so can put a state that dispersion binds, as it does a large adsorbed molecule, far too high. The methods' agreement is therefore also counted without it. A value “on a cluster” is a hybrid's on the slab, corrected to the named method on a cluster that is cut from it, and so isn't independent of that hybrid's."}, {"for": ["acac"], "about": "Plane-wave PAW DFT on slabs in VASP 6.6.1, with no zero-point terms. A learned potential proposed the structures, r²SCAN+rVV10 converged them, and any other method is a single point on those. This sort of step missed our check against measurements. Against 4 measured apparent activation energies, of silanes with silica's OH and of water with Al–CH₃, with zero-point terms added, r²SCAN+rVV10 was off by 0.27 eV on average (31% of their mean size), and too low in 2. On the same structures the error was 0.26 eV (30%) in HSE06-D3(BJ), 0.28 eV (33%) in rev-vdW-DF2, 0.48 eV (56%) in RPBE. Of 5 differences over 0.3 eV between those cases, r²SCAN+rVV10 had the right sign in 3, and was off by 0.45 eV (55%) on average. One reference was measured in supercritical CO₂, and one is our slope through two measured rates. No barrier of a metal precursor, or on a nitride, was checked. As a rough test of energies, one molecule's ligand exchanges in r²SCAN+rVV10 released this share of a whole cycle's measured heat, which includes the film's condensation: 72% for Al₂O₃. These checks, and any counts of repeated searches, are from calculations in our DFT code, another code. On our DFT code's structures for 81 cases, VASP's barriers and energies differed from that code's by a mean 0.016 eV in r²SCAN+rVV10 (1.4% of their mean size), by 0.009 eV or less in HSE06-D3(BJ) and RPBE (under 1%), and by 0.031 eV in rev-vdW-DF2 (3%). In the 38 quickest of 64 cases that were repeated whole, r²SCAN+rVV10's values differed by a median 0.013 eV (1%). But three of those searches ended with another path or site, and had values up to fourfold, or 1.5 eV, apart. RPBE has no dispersion term, so can put a state that dispersion binds, as it does a large adsorbed molecule, far too high. The methods' agreement is therefore also counted without it."}], "members": [{"member": "Br", "note": "Its own record lists a doubt.", "r²SCAN+rVV10": 0.07, "HSE06-D3(BJ)": 0.2, "rev-vdW-DF2": 0.08, "RPBE": 0.03}, {"member": "NMe₂", "note": "Its own record lists a doubt.", "r²SCAN+rVV10": -0.61, "HSE06-D3(BJ)": -0.55, "rev-vdW-DF2": -0.55, "RPBE": -0.85}, {"member": "OMe", "note": "Its own record lists a doubt. Its largest rise ends at a product far above its lowest.", "r²SCAN+rVV10": -0.03, "HSE06-D3(BJ)": 0.0, "rev-vdW-DF2": 0.0, "RPBE": -0.08}, {"member": "OiPr", "note": "Its own record lists a doubt. Its largest rise ends at a product far above its lowest.", "r²SCAN+rVV10": 0.14, "HSE06-D3(BJ)": 0.16, "rev-vdW-DF2": 0.14, "RPBE": -0.24}, {"member": "acac", "note": "Its own record lists a doubt.", "r²SCAN+rVV10": 0.65, "HSE06-D3(BJ)": 0.59, "rev-vdW-DF2": 0.57, "RPBE": -0.09}, {"member": "iBu", "r²SCAN+rVV10": -1.89, "HSE06-D3(BJ)": -1.75, "rev-vdW-DF2": -1.8, "RPBE": -2.03}], "agreement": {"margin": 0.03, "all methods but RPBE": {"on_each_member's_sign": {"agree": 5, "disagree": 0, "too_close_to_tell": 1}, "on_each_pair's_order": {"agree": 14, "disagree": 1}}, "all methods": {"on_each_member's_sign": {"agree": 2, "disagree": 2, "too_close_to_tell": 2}, "on_each_pair's_order": {"agree": 11, "disagree": 3, "too_close_to_tell": 1}}, "HSE06-D3(BJ) against r²SCAN+rVV10": {"on_each_member's_sign": {"agree": 5, "disagree": 0, "too_close_to_tell": 1}, "on_each_pair's_order": {"agree": 14, "disagree": 1}, "mean_difference": 0.0533, "mean_absolute_difference_as_percent_of_the_mean_size": 13.0, "mean_absolute_difference_in_changes_between_members_as_percent_of_their_mean_size": 9.0}, "rev-vdW-DF2 against r²SCAN+rVV10": {"on_each_member's_sign": {"agree": 5, "disagree": 0, "too_close_to_tell": 1}, "on_each_pair's_order": {"agree": 15, "disagree": 0}, "mean_difference": 0.0183, "mean_absolute_difference_as_percent_of_the_mean_size": 8.0, "mean_absolute_difference_in_changes_between_members_as_percent_of_their_mean_size": 7.0}, "RPBE against r²SCAN+rVV10": {"on_each_member's_sign": {"agree": 2, "disagree": 2, "too_close_to_tell": 2}, "on_each_pair's_order": {"agree": 11, "disagree": 3, "too_close_to_tell": 1}, "mean_difference": -0.265, "mean_absolute_difference_as_percent_of_the_mean_size": 46.9, "mean_absolute_difference_in_changes_between_members_as_percent_of_their_mean_size": 30.5}}}]}